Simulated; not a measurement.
{"formula": "LaIrAl", "space_group": "Pnma", "property": "relaxed structure and formation energy", "method": {"name": "r²SCAN", "program": "our DFT code", "known_error": "On alloys and other crystals with few anions or none in our tests, it missed measured formation enthalpies by 0.05 eV per atom and volumes by 1.5% on average. Its competing phases and elements may have used any of our builds. Put on one zero, their energies agreed within 0.13 meV per atom in nine of ten, but about one magnetic run in fifty ended in another state."}, "notes": ["A learned potential took the relaxation's first steps, and DFT finished it. No distortion of lower symmetry was looked for, except any that an order of spins or orbitals brings, so the crystal may be unstable against one.", "The values with spin–orbit coupling rest on a further run, with no atom moved. All the others leave it out. In our tests on six compounds, our DFT code and VASP differed by 0.01 eV per atom on average in the coupling's effect on the formation energy.", "The hull is built from a list of measured and predicted phases of these elements, in the same method. Most of those were relaxed by a learned potential and then loosely by DFT, which in a few left the potential's cell as it was.", "In our tests the cohesive energies of 22 transition metals missed by 0.4 eV per atom on average, and a compound carries its elements' errors in proportion.", "The states at the Fermi level are averaged over about 0.1 eV.", "The formation energy is relative to double hcp La, fcc Ir and fcc Al.", "Our list of phases has no other structure of this formula, so none was compared."], "values": {"formation_energy_eV_per_atom": -0.889, "energy_above_hull_meV_per_atom": 0, "cohesive_energy_eV_per_atom": 5.77, "band_gap_eV": 0.0, "states_at_fermi_level_per_eV_per_atom": 0.61, "unenhanced_sommerfeld_coefficient_mJ_per_K2_per_mol_of_atoms": 1.44, "density_g_per_cm3": 9.43, "volume_Å3_per_atom": 21.02, "magnetic_order": "none", "formation_energy_with_spin_orbit_eV_per_atom": -0.876, "band_gap_with_spin_orbit_eV": 0.0, "states_at_fermi_level_with_spin_orbit_per_eV_per_atom": 0.61, "dimensions_of_bonding": 3, "is_polar": false, "nearest_neighbours_Å": {"Ir–Al": 2.59, "La–Ir": 2.98}, "neighbours": {"La": "5 Ir (1 at 2.98, 2 at 3.03 and 2 at 3.15 Å), 6 Al at 3.17 to 3.51 Å and 4 La (2 at 3.70 and 2 at 3.76 Å)", "Ir": "4 Al (1 at 2.59, 2 at 2.66 and 1 at 2.87 Å) and 5 La (1 at 2.98, 2 at 3.03 and 2 at 3.15 Å)", "Al": "4 Ir (1 at 2.59, 2 at 2.66 and 1 at 2.87 Å), 2 Al at 3.01 Å and 6 La at 3.17 to 3.51 Å [distorted cuboctahedron]"}, "lowest_mixture_of_other_formulas": [{"formula": "La2Ir2Al", "space_group": "C2/c", "share_of_atoms": 0.556, "formation_energy_eV_per_atom": -0.878, "structure_is_from": "Alexandria"}, {"formula": "LaIrAl2", "space_group": "Cmcm", "share_of_atoms": 0.444, "formation_energy_eV_per_atom": -0.871, "structure_is_by_analogy": true}], "energy_above_that_mixture_meV_per_atom": -14}, "structure": {"cell": {"a": 7.178, "b": 4.281, "c": 8.208}, "sites": [["La", "4c", 0.0368, 0.25, 0.1811], ["Ir", "4c", 0.2762, 0.25, 0.8847], ["Al", "4c", 0.131, 0.25, 0.5585]], "relaxed_in": "r²SCAN", "before_relaxation": {"source": "a calculated one from the Alexandria database", "space_group": "Pnma", "cell": {"a": 7.2, "b": 4.28, "c": 8.243}, "sites": [["La", "4c", 0.0369, 0.25, 0.1818], ["Ir", "4c", 0.2753, 0.25, 0.8835], ["Al", "4c", 0.1334, 0.25, 0.5599]]}}, "notes_on_the_results": {"notes": ["The relaxed crystal is itself among the listed phases, one built by analogy with a form of CeIrAl.", "No lower state came from starting with parallel or opposed spins."]}, "run_times": {"relaxation_and_ground_state": ["The learned potential PET-MAD, first guess at the structure, which DFT may not use (12 atoms): 18 s on 4 vCPUs (Intel Xeon).", "Our DFT code, r²SCAN single point, 7 runs (12 atoms): from 15 s (32 k-points, spin-polarised) to 33 s (144 k-points, spin-polarised, light settings) on 4 vCPUs (AMD EPYC), summing to 2.9 min.", "Our DFT code, r²SCAN single point, 4 runs: from 10 s (12 atoms, 360 k-points) to 21 s (24 atoms, 72 k-points, spin-polarised, light settings) on 16 vCPUs (AMD EPYC), summing to 59 s.", "Our DFT code, r²SCAN relaxation, 2 runs (12 atoms): 14 s (168 k-points, 7 steps) and 20 s (360 k-points, 5 steps) on 16 vCPUs (AMD EPYC).", "Our DFT code, r²SCAN single point with band energies (12 atoms, 200 k-points, bands at 186 k-points): 14 s on 16 vCPUs (AMD EPYC).", "Our DFT code, r²SCAN single point with density of states (12 atoms, 72 k-points, 576-point k-mesh for the density of states): 14 s on 16 vCPUs (AMD EPYC).", "Our DFT code, r²SCAN+SOC single point with density of states (12 atoms, 72 k-points, 576-point k-mesh for the density of states): 39 s on 16 vCPUs (AMD EPYC).", "Together these used 56 vCPU-minutes."]}}